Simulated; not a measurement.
{"material": "amorphous In₇₃Ga₂₇ oxide", "family": "amorphous oxide semiconductors", "design": {"base": "In", "second": "Ga", "second_percent": 27, "third": null, "third_percent": 0, "fourth": null, "fourth_percent": 0}, "nominal_atomic_percent": {"Ga": 10.8, "In": 29.2, "O": 60.0}, "method": "One cell of this glass, which learned potentials quenched from the melt and DFT then relaxed. One cell's values scatter about the glass's. Springs kept the hot anions from pairing. So fast a quench leaves more disorder than a real glass has, and the composition may really crystallise or unmix. VASP then calculated the cells in r²SCAN+rVV10 at one k-point, without spin. A cell counts as relaxed if no force is over 0.15 eV/Å. A learned potential proposes how the ions follow a strain or a field, and directions in which it slides are pinned. That can leave one cell's modulus a fifth too high. The moduli are Voigt's averages, an upper bound. Neighbours are counted within 1.32 times the cation's usual distance to its three nearest anions, and their means are over the cations. The mean bond length averages each kind of bond's median. The formation energy is from the elements' crystals and molecules, whose runs had their own cutoff and k-meshes, with no correction. The electrons' responses are plain r²SCAN's. ε∞ is from our DFT code, by perturbation theory on a 3×3×3 mesh, with the cells as VASP had relaxed them. The ions' part of κ is VASP's, with Born charges from a finite field at one k-point. The spectrum is VASP's, of independent electrons on a 3×3×3 mesh, with the empty bands raised by HSE06's shift. Tauc's line is fitted where α is 30,000 to 200,000 per cm, and no gap is given where it ends well below the cells' lowest transitions. The index is at 633 nm, from our DFT code's ε∞, with that spectrum's dispersion.", "check_against_measurements": {"summary": "Against measurements on dense films and bulk glasses of oxides and oxynitrides, this method's mean error, and its root-mean-square error in a change, were: density 1% low and 5% (45 cases); Young's modulus 18% low and 21% (29 cases); index 1% high and 3% (34 cases); dielectric constant κ 3% low and 37% (76 cases); Tauc gap 13% low and 23% (31 cases, and 1 with no value). Over amorphous materials of all sorts, they were 1% high and 2% for 50 bond lengths, and 1% high and 13% for 53 coordination numbers. No formation energy or thermal conductivity was compared. Those cases had ε∞ from VASP's finite field at one k-point, so the index and κ with our DFT code's ε∞ haven't been compared with measurements.", "properties": {"density": {"bar": "met", "least_change_taken_as_resolved": "12%"}, "Young's modulus": {"bar": "missed, with an error in a change of 21% (23% among films), against a bar of 11% and 64% for predicting no change", "least_change_taken_as_resolved": "26%"}, "refractive index": {"bar": "missed, with an error in a change of 4.1% among films, against a bar of 3.5% and 19% for predicting no change", "least_change_taken_as_resolved": "7%"}, "dielectric constant κ": {"bar": "missed, with an error in a change of 37% (45% among films), against a bar of 15% and 90% for predicting no change", "least_change_taken_as_resolved": "57%"}, "mean bond length": {"bar": "missed, with an error in a change of 2.7% among films, against a bar of 2% and 22% for predicting no change", "least_change_taken_as_resolved": "4%"}, "mean coordination number": {"bar": "missed, with an error in a change of 13% (15% among films), against a bar of 10% and 69% for predicting no change", "least_change_taken_as_resolved": "17%"}}}, "atoms_in_the_cell": {"Ga": 10, "In": 30, "O": 60}, "density_g_per_cm3": 6.567, "youngs_modulus_gpa": 102.342, "mean_coordination": 5.325, "mean_bond_length_angstrom": 2.098, "formation_energy_ev_per_atom": -1.832, "static_dielectric_constant": 16.926, "refractive_index": 2.151, "bulk_modulus_gpa": 109.764, "shear_modulus_gpa": 38.057, "electronic_dielectric_constant": 4.354, "hse06_gap_between_levels_at_gamma_ev": 2.312, "failures": [], "structure_from_the_learned_potential": {"cubic_cell_side_angstrom": 10.931, "positions_angstrom": {"Ga": [[3.475, 5.402, 8.288], [8.255, 0.874, 2.862], [10.155, 9.146, 4.283], [3.644, 4.027, 0.1], [1.646, 0.66, 5.213], [5.973, 10.491, 8.107], [4.988, 2.33, 8.752], [4.855, 8.232, 5.99], [3.857, 8.343, 9.097], [10.034, 8.431, 1.219]], "In": [[5.563, 4.197, 3.017], [10.44, 5.869, 3.613], [3.984, 2.668, 5.859], [6.836, 4.849, 10.882], [1.931, 8.323, 2.82], [9.253, 3.383, 1.47], [1.567, 8.564, 6.653], [1.162, 3.9, 7.368], [10.274, 2.604, 5.001], [6.727, 7.017, 8.282], [8.602, 3.245, 8.502], [0.491, 0.297, 2.27], [0.986, 8.953, 9.86], [3.024, 5.806, 4.713], [9.89, 6.197, 6.424], [8.765, 9.373, 7.348], [9.483, 6.118, 9.602], [3.816, 10.191, 0.619], [9.429, 0.548, 10.614], [1.603, 1.888, 10.625], [2.845, 2.376, 2.781], [4.687, 7.187, 1.683], [7.041, 1.56, 5.807], [1.351, 5.664, 0.827], [7.255, 7.727, 4.125], [7.072, 4.842, 5.974], [0.326, 0.604, 7.88], [6.958, 8.768, 0.159], [5.987, 1.618, 0.462], [5.032, 10.604, 3.499]], "O": [[9.128, 1.257, 8.725], [3.166, 7.812, 5.41], [0.112, 7.628, 5.443], [5.761, 9.114, 4.7], [4.303, 3.797, 7.741], [8.882, 7.283, 7.871], [3.492, 3.859, 4.135], [0.997, 9.828, 4.032], [2.136, 3.675, 1.168], [4.902, 6.142, 3.559], [10.786, 7.24, 10.786], [0.733, 9.324, 1.268], [10.601, 0.776, 5.879], [4.715, 9.187, 7.582], [1.008, 1.743, 3.707], [6.722, 7.819, 2.075], [0.478, 0.072, 9.99], [5.679, 10.712, 1.416], [9.532, 10.499, 2.948], [8.458, 5.962, 4.75], [8.465, 3.018, 6.329], [6.775, 0.803, 3.901], [10.885, 4.585, 5.282], [8.642, 8.906, 5.261], [5.983, 3.41, 5.007], [10.484, 5.043, 1.738], [1.93, 2.372, 6.168], [3.719, 2.391, 10.179], [10.315, 4.889, 8.036], [2.397, 5.446, 6.76], [2.5, 5.001, 9.836], [9.038, 2.479, 3.384], [3.785, 9.159, 2.505], [7.103, 9.09, 8.885], [1.996, 10.581, 6.724], [10.739, 9.397, 7.968], [4.771, 2.664, 1.839], [7.381, 4.962, 8.008], [7.355, 10.801, 6.929], [10.676, 1.832, 0.907], [2.906, 9.82, 9.806], [8.014, 1.405, 1.054], [4.93, 8.411, 10.775], [6.428, 3.043, 9.831], [9.81, 7.789, 2.909], [1.557, 6.322, 3.302], [2.124, 7.724, 8.504], [8.925, 4.21, 10.39], [3.562, 0.955, 4.357], [2.639, 7.231, 1.046], [5.498, 0.564, 9.559], [7.53, 6.731, 10.312], [8.908, 9.486, 0.24], [6.206, 6.892, 6.164], [0.848, 2.459, 8.787], [4.696, 6.686, 8.669], [4.905, 5.221, 0.708], [5.277, 1.448, 7.06], [7.338, 4.266, 1.879], [2.427, 0.763, 1.361]]}}, "structure_relaxed_by_dft": {"cubic_cell_side_angstrom": 10.886, "positions_angstrom": {"Ga": [[3.428, 5.417, 8.241], [8.227, 0.872, 2.849], [10.124, 9.127, 4.303], [3.597, 4.043, 0.061], [1.663, 0.602, 5.163], [5.911, 10.468, 8.049], [4.938, 2.317, 8.716], [4.831, 8.193, 5.927], [3.848, 8.295, 9.068], [9.972, 8.393, 1.24]], "In": [[5.539, 4.172, 3.0], [10.398, 5.838, 3.621], [3.941, 2.647, 5.834], [6.806, 4.843, 10.815], [1.951, 8.295, 2.821], [9.212, 3.376, 1.468], [1.569, 8.504, 6.643], [1.145, 3.903, 7.329], [10.266, 2.563, 4.992], [6.711, 7.023, 8.258], [8.604, 3.232, 8.464], [0.49, 0.296, 2.244], [0.991, 8.899, 9.846], [3.007, 5.781, 4.67], [9.845, 6.193, 6.418], [8.741, 9.386, 7.354], [9.439, 6.106, 9.579], [3.829, 10.182, 0.575], [9.399, 0.555, 10.55], [1.576, 1.899, 10.577], [2.835, 2.357, 2.758], [4.679, 7.165, 1.67], [7.018, 1.568, 5.776], [1.335, 5.658, 0.836], [7.261, 7.694, 4.1], [7.028, 4.819, 5.972], [0.37, 0.587, 7.832], [6.922, 8.784, 0.177], [5.983, 1.616, 0.46], [5.024, 10.558, 3.466]], "O": [[9.076, 1.222, 8.656], [3.134, 7.803, 5.329], [0.129, 7.582, 5.403], [5.768, 9.078, 4.662], [4.259, 3.789, 7.697], [8.85, 7.286, 7.859], [3.462, 3.834, 4.114], [1.018, 9.802, 4.029], [2.126, 3.671, 1.171], [4.882, 6.117, 3.544], [10.744, 7.208, 10.766], [0.73, 9.275, 1.281], [10.539, 0.701, 5.842], [4.68, 9.13, 7.532], [1.004, 1.733, 3.681], [6.711, 7.793, 2.068], [0.487, 0.071, 9.953], [5.725, 10.632, 1.382], [9.498, 10.445, 2.943], [8.424, 5.924, 4.751], [8.446, 3.016, 6.308], [6.739, 0.808, 3.877], [10.855, 4.556, 5.286], [8.614, 8.863, 5.283], [5.944, 3.385, 5.002], [10.427, 5.033, 1.738], [1.885, 2.338, 6.154], [3.664, 2.389, 10.129], [10.278, 4.888, 8.024], [2.377, 5.446, 6.697], [2.43, 4.99, 9.773], [9.006, 2.477, 3.388], [3.785, 9.143, 2.472], [7.067, 9.094, 8.864], [2.021, 10.517, 6.71], [10.726, 9.33, 7.944], [4.779, 2.586, 1.874], [7.358, 4.953, 8.003], [7.307, 10.76, 6.872], [10.64, 1.84, 0.903], [2.885, 9.786, 9.736], [8.001, 1.413, 1.044], [4.909, 8.376, 10.726], [6.387, 3.029, 9.78], [9.738, 7.754, 2.93], [1.546, 6.287, 3.256], [2.124, 7.636, 8.481], [8.893, 4.184, 10.35], [3.544, 0.928, 4.354], [2.639, 7.217, 1.017], [5.426, 0.544, 9.546], [7.505, 6.732, 10.294], [8.882, 9.462, 0.234], [6.164, 6.85, 6.143], [0.803, 2.462, 8.741], [4.701, 6.632, 8.673], [4.877, 5.183, 0.718], [5.235, 1.419, 7.042], [7.301, 4.253, 1.863], [2.426, 0.754, 1.342]]}}, "run_times": ["r²SCAN response to a field in our DFT code, 4 runs (100 atoms): 27 to 31 s each on one H100."]}